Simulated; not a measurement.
{"formula": "Cu2FeBr6", "space_group": "C2/c", "property": "relaxed structure and formation energy", "method": {"name": "r²SCAN+U+rVV10 (U = 2.5 eV on Fe)", "program": "dft", "known_error": "On oxides and halides with a U in our tests, it missed measured formation enthalpies by 0.03 eV per atom and volumes by 2% on average. Its competing phases and elements may have used any of our builds. Put on one zero, their energies agreed within 0.13 meV per atom in nine of ten, but about one magnetic run in fifty ended in another state."}, "notes": ["DFT took every step of the relaxation. No distortion of lower symmetry was looked for, except any that an order of spins or orbitals brings, so the crystal may be unstable against one.", "The hull is built from a list of measured and predicted phases of these elements, in the same method. Most of those were relaxed by a learned potential and then loosely by DFT, which in a few left the potential's cell as it was.", "The energies of the metals with a U, and of O₂, F₂ and Cl₂, each have a shift that is fitted to measured formation enthalpies.", "A label such as Br1 counts that element's sites, in the structure's order.", "The formation energy is relative to fcc Cu, Fe's fitted energy and solid Br₂.", "Our list of phases has no other structure of this formula, so none was compared.", "r²SCAN binds monovalent Cu in halides too weakly against divalent Cu and the metal, by 0.3 to 0.5 eV for each Cu atom in our tests against measurement. So it makes the real CuCl, CuBr and CuI unstable, and halides with less Cu too stable.", "r²SCAN+U+rVV10 can choose the wrong magnetic order, or give one to a crystal that really has none."], "caution": "Some of these results are doubtful; see the notes after them.", "structure": {"cell": {"a": 13.367, "b": 14.344, "c": 6.017, "beta": 119.69}, "sites": [["Cu", "8f", 0.1888, 0.0803, 0.3308], ["Fe", "4e", 0, 0.3134, 0.25], ["Br", "8f", 0.114, 0.4074, 0.6138], ["Br", "8f", 0.1219, 0.2317, 0.1338], ["Br", "8f", 0.1416, 0.0728, 0.6592]], "relaxed_in": "r²SCAN+U+rVV10 (U = 2.5 eV on Fe)", "before_relaxation": {"source": "a calculated one from the Alexandria database", "space_group": "C2/c", "cell": {"a": 13.673, "b": 14.157, "c": 6.772, "beta": 114.44}, "sites": [["Cu", "8f", 0.2089, 0.0712, 0.3822], ["Fe", "4e", 0, 0.2949, 0.25], ["Br", "8f", 0.1011, 0.3908, 0.5517], ["Br", "8f", 0.1129, 0.2025, 0.1403], ["Br", "8f", 0.1747, 0.0757, 0.6979]]}}, "values": {"formation_energy_eV_per_atom": -0.469, "energy_above_hull_meV_per_atom": 92, "band_gap_eV": 0.0, "states_at_fermi_level_per_eV_per_atom": 0.3, "unenhanced_sommerfeld_coefficient_mJ_per_K2_per_mol_of_atoms": 0.71, "density_g_per_cm3": 4.39, "volume_Å3_per_atom": 27.84, "magnetic_order": "ferrimagnetic", "kind_of_order_is_decided_in_this_method": false, "net_moment_μB_per_formula_unit": 1.0, "dimensions_of_bonding": 3, "is_polar": false, "nearest_neighbours_Å": {"Cu–Br": 2.36, "Fe–Br": 2.37}, "neighbours": {"Cu": "4 Br at 2.36 to 2.49 Å [CuBr₄, with angles of 96 to 131°]", "Fe": "4 Br (2 at 2.37 and 2 at 2.38 Å) [FeBr₄ tetrahedron, angles 103 to 121°]", "Br1": "1 Fe at 2.37 Å and 1 Cu at 2.49 Å (Fe–Br–Cu 108°)", "Br2": "1 Fe at 2.38 Å and 1 Cu at 2.42 Å (Fe–Br–Cu 116°)", "Br3": "2 Cu at 2.36 and 2.37 Å (106° apart)"}, "shortest_distances_of_other_pairs_Å": {"Cu–Cu": 3.79, "Cu–Fe": 3.95}, "lowest_mixture_of_other_formulas": [{"formula": "CuBr2", "space_group": "C2/m", "share_of_atoms": 0.667, "formation_energy_eV_per_atom": -0.422, "structure_is_from": "the Materials Project"}, {"formula": "FeBr2", "space_group": "P-3m1", "share_of_atoms": 0.333, "formation_energy_eV_per_atom": -0.838, "structure_is_from": "the Materials Project"}], "energy_above_that_mixture_meV_per_atom": 92}, "notes_on_the_results": {"notes": ["The states at the Fermi level are averaged over about 0.1 eV. Its bands overlap so little that this average may be what gives it most of them, so they and the Sommerfeld coefficient are only rough.", "The crystal's relaxation moved far from the starting structure.", "Through its 4 Br, Cu shares corners with 2 Cu (Cu–Br–Cu 106°) and 2 Fe. Through its 4 Br, Fe shares corners with 4 Cu.", "Started from a learned potential's guess instead, DFT relaxes the crystal into another form, which isn't clearly lower.", "The magnetic order is undecided, since the lowest states are too close to rank with confidence.", "Occupations of the d shells' natural orbitals, out of 1 for each spin, with U = 2.5 eV on Fe: Fe, majority 1.00 × 5 and minority 0.31, 0.28, 0.23, 0.15, 0.11.", "The electrons with a U may settle in several states, and this is the lowest that a search found in this cell.", "Any gap is under 0.05 eV, as the valence and conduction bands touch or nearly do.", "The crystal comes out as a metal with its U, which suits insulators: a U favours moments, and an order of charges or orbitals that would open a gap can be missed."]}, "run_times": {"relaxation_and_ground_state": ["The learned potential PET-OMat, first guess at the structure, which DFT may not use (18 atoms): 11 s on 4 vCPUs (Intel Xeon).", "r²SCAN+U+rVV10 single point, 94 runs: from 5 s (18 atoms, 75 k-points, light settings) to 7.6 min (18 atoms, 75 k-points, spin-polarised, light settings) on 16 vCPUs, summing to 58 min.", "r²SCAN+U+rVV10 single point, 2 runs (18 atoms, 12 k-points, spin-polarised, light settings): 24 to 25 s each on 4 vCPUs (Intel Xeon).", "r²SCAN+U+rVV10 search for the lowest filling of the orbitals, 5 runs (18 atoms, spin-polarised, light settings): from 58 s (6 k-points) to 12 min (9 k-points) on 4 vCPUs (Intel Xeon), summing to 22 min.", "r²SCAN+U+rVV10 relaxation, 22 runs (spin-polarised): from 16 s (18 atoms, 36 k-points, 2 steps) to 5.7 min (18 atoms, 81 k-points, 13 steps) on 16 vCPUs, summing to 36 min.", "r²SCAN+U+rVV10 single point, 2 runs (18 atoms, 45 k-points, spin-polarised, light settings): 57 to 87 s each on 16 vCPUs.", "r²SCAN+U+rVV10 single point with band energies, 4 runs (18 atoms, 192 k-points, spin-polarised): from 97 s (bands at 26 k-points) to 2.4 min (bands at 168 k-points) on 16 vCPUs (Intel Xeon), summing to 8.1 min.", "Together these used 29 vCPU-hours."]}}